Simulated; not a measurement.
{"formula": "KVF3", "space_group": "Pm-3m", "property": "Bader charges", "method": {"name": "r²SCAN+U (U = 1 eV on V), with Bader's analysis of the density", "program": "our DFT code", "known_error": "In our tests on over 100 crystals, our DFT code's and VASP's mean charges of an element differed by 0.01 e in the median, and by about 0.3 e at most, in perchlorates, where our DFT code's match a calculation with all the electrons."}, "notes": ["A Bader charge is not an oxidation state: in a salt it's usually smaller, and in an alloy it also counts how the atoms share the space.", "Our own script averages the atoms' charges, and gives any maximum of the density on a bond between two like atoms of a non-metal or metalloid to those atoms.", "The remaining notes are on the crystal's structure and ground state.", "In our tests on five chlorides and bromides, the gap in r²SCAN with a U was up to 1.5 eV too narrow. We have tested no fluoride, whose gap may be several eV too narrow.", "r²SCAN+U can choose the wrong magnetic order, or give one to a crystal that really has none."], "values": {"mean_charges_e": {"K": 0.9, "V": 1.61, "F": -0.84}, "mean_basin_volumes_Å3": {"K": 18.5, "V": 9.9, "F": 14.1}}, "structure": {"cell": {"a": 4.138}, "sites": [["K", "1a", 0, 0, 0], ["V", "1b", 0.5, 0.5, 0.5], ["F", "3c", 0, 0.5, 0.5]], "relaxed_in": "r²SCAN+U (U = 1 eV on V)", "starting_structure": "a measured one from the Crystallography Open Database"}, "ground_state": {"method": "r²SCAN+U", "program": "our DFT code", "energy_above_hull_meV_per_atom": 0, "magnetic_order": "antiferromagnetic"}, "run_times": {"this_property": ["Our DFT code, r²SCAN+U single point with Bader charges (10 atoms, 7×7×7 k-mesh, spin-polarised): 16 s on 4 vCPUs (AMD EPYC)."]}}